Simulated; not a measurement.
{"material": "amorphous Si₃₈N₂₉H₂₀C₁₃ at 2.526 g/cm³", "family": "covalent amorphous films", "design": {"base": "Si", "second": "C", "second_percent": 13, "third": "N", "third_percent": 29, "fourth": "H", "fourth_percent": 20, "packing": 95}, "nominal_atomic_percent": {"C": 13.0, "H": 20.0, "N": 29.0, "Si": 38.0}, "method": "One cell of this glass, which learned potentials quenched from the melt and DFT then relaxed. One cell's values scatter about the glass's. Springs hindered gas molecules from forming while it was hot, and where there is Si they also hinder any O from bonding to C or H. The density is an input. So fast a quench leaves far more dangling bonds than a real film has, and the composition may really crystallise or unmix. VASP then calculated the cells in r²SCAN+rVV10 at one k-point, without spin. A cell counts as relaxed if no force is over 0.15 eV/Å. A learned potential proposes how the ions follow a strain or a field, and directions in which it slides are pinned. That can leave one cell's modulus a fifth too high. The moduli are Voigt's averages, an upper bound. Neighbours are counted within 0.4 Å of the sum of their covalent radii but not across four-membered rings, and their means are over the atoms other than hydrogen. The mean bond length averages each kind of bond's median, and leaves out bonds to hydrogen. The formation energy is from the elements' crystals and molecules, whose runs had their own cutoff and k-meshes, with no correction. The electrons' responses are plain r²SCAN's. The spectrum is of independent electrons on a finer mesh, with the empty bands raised by HSE06's shift. The index is at 633 nm, from ε∞ in a finite field, with that spectrum's dispersion. A defect's absorption can pull a cell's index below √ε∞.", "check_against_measurements": {"summary": "Against measurements on deposited films, at their measured densities, this method's mean error, and its root-mean-square error in a change, were: Young's modulus 15% high and 31% (9 cases, and 4 with no value); index 31% high and 76% (10 cases, and 7 with no value); dielectric constant κ 4% low and 23% (13 cases, and 1 with no value). Over amorphous materials of all sorts, they were 1% high and 2% for 50 bond lengths, and 1% high and 13% for 53 coordination numbers. The index did no better than predicting no change. No formation energy or thermal conductivity was compared.", "properties": {"Young's modulus": {"bar": "missed, with an error in a change of 31%, against a bar of 22% and 143% for predicting no change", "least_change_taken_as_resolved": "37%"}, "dielectric constant κ": {"bar": "missed, with an error in a change of 23%, against a bar of 15% and 40% for predicting no change", "least_change_taken_as_resolved": "27%"}, "mean bond length": {"bar": "missed, with an error in a change of 2.7% among films, against a bar of 2% and 22% for predicting no change", "least_change_taken_as_resolved": "4%"}, "mean coordination number": {"bar": "missed, with an error in a change of 13% (15% among films), against a bar of 10% and 69% for predicting no change", "least_change_taken_as_resolved": "17%"}}, "failed": {"refractive index": "an error in a change of 76%, against a bar of 3.5% and 18% for predicting no change"}}, "atoms_in_the_cell": {"C": 15, "H": 23, "N": 33, "Si": 44}, "density_g_per_cm3": 2.526, "youngs_modulus_gpa": 184.501, "mean_coordination": 3.641, "mean_bond_length_angstrom": 1.824, "formation_energy_ev_per_atom": -0.509, "pressure_gpa": -4.578, "bulk_modulus_gpa": 101.879, "shear_modulus_gpa": 76.993, "failures": [], "structure_from_the_learned_potential": {"cubic_cell_side_angstrom": 10.772, "positions_angstrom": {"C": [[9.495, 6.286, 6.519], [2.905, 0.83, 4.019], [7.593, 5.188, 8.707], [10.661, 6.336, 9.229], [6.833, 1.56, 2.02], [3.327, 2.774, 0.412], [0.383, 3.655, 10.724], [2.737, 0.011, 9.753], [5.029, 8.838, 8.831], [2.073, 2.709, 8.37], [8.328, 2.479, 10.192], [0.955, 0.986, 1.334], [4.369, 0.274, 4.203], [8.119, 7.955, 9.896], [6.515, 10.603, 6.311]], "H": [[5.454, 5.729, 3.97], [0.274, 5.085, 4.778], [2.057, 3.734, 3.233], [4.136, 5.286, 6.852], [4.964, 3.156, 2.574], [3.31, 3.4, 6.072], [6.773, 5.778, 6.087], [7.044, 2.402, 2.685], [9.733, 1.593, 6.074], [0.772, 2.978, 4.661], [9.76, 4.822, 2.091], [9.167, 8.124, 1.557], [3.802, 4.019, 3.913], [6.684, 7.194, 2.4], [10.508, 8.744, 2.771], [2.974, 1.896, 3.758], [6.018, 8.695, 0.611], [10.676, 1.155, 1.623], [8.829, 5.082, 0.288], [4.923, 7.946, 8.179], [9.452, 5.828, 5.522], [5.609, 2.468, 5.454], [9.314, 2.753, 1.902]], "N": [[1.426, 0.28, 6.957], [2.701, 5.372, 10.056], [3.427, 8.034, 0.279], [8.754, 10.547, 0.612], [2.1, 9.307, 2.069], [4.415, 1.033, 7.449], [8.075, 10.595, 8.694], [10.123, 9.013, 7.754], [6.68, 9.857, 2.604], [7.095, 2.346, 7.723], [1.452, 5.035, 6.844], [0.286, 5.805, 4.061], [1.319, 3.709, 2.532], [0.875, 6.387, 1.324], [9.385, 0.881, 6.717], [5.551, 1.394, 10.023], [7.44, 8.078, 7.127], [5.857, 8.379, 4.661], [2.03, 8.372, 8.52], [0.424, 10.758, 4.112], [4.826, 3.816, 8.761], [4.316, 10.726, 1.357], [10.625, 0.891, 9.303], [1.029, 8.051, 5.737], [3.776, 9.287, 6.453], [0.114, 9.143, 10.434], [6.071, 3.941, 0.41], [3.993, 5.468, 1.784], [2.978, 6.233, 4.652], [5.381, 6.395, 10.18], [8.975, 8.957, 5.052], [9.986, 3.659, 8.056], [0.954, 2.479, 5.535]], "Si": [[1.662, 0.029, 2.812], [5.029, 10.012, 7.406], [4.193, 9.137, 4.719], [9.392, 3.481, 0.607], [7.748, 0.789, 7.281], [4.587, 3.858, 1.352], [5.983, 4.873, 9.673], [1.005, 5.518, 10.534], [5.262, 1.038, 5.593], [10.606, 0.066, 7.617], [0.978, 10.74, 10.532], [3.786, 9.046, 1.694], [8.026, 0.061, 2.189], [8.336, 8.909, 8.353], [1.481, 7.036, 4.347], [8.805, 6.205, 9.785], [1.149, 7.887, 2.293], [9.71, 9.926, 3.756], [3.993, 1.02, 0.043], [3.292, 8.965, 9.576], [6.155, 7.991, 10.112], [2.93, 6.005, 6.404], [6.669, 2.307, 0.299], [2.478, 8.166, 6.846], [5.479, 2.207, 8.469], [1.44, 0.829, 5.252], [9.236, 8.91, 0.326], [3.222, 3.74, 9.53], [5.892, 8.348, 2.904], [2.652, 0.945, 8.088], [0.421, 8.145, 9.03], [3.839, 6.352, 0.257], [7.202, 8.973, 5.596], [7.711, 6.295, 7.102], [0.34, 2.759, 9.08], [10.665, 5.303, 7.6], [8.284, 3.443, 8.541], [1.945, 3.4, 6.636], [10.107, 8.068, 6.139], [8.867, 0.732, 9.961], [1.576, 2.755, 1.109], [0.371, 5.163, 2.492], [5.474, 0.35, 2.599], [4.062, 5.436, 3.57]]}}, "structure_relaxed_by_dft": {"cubic_cell_side_angstrom": 10.772, "positions_angstrom": {"C": [[9.49, 6.322, 6.519], [2.912, 0.839, 4.005], [7.577, 5.213, 8.668], [10.702, 6.364, 9.215], [6.768, 1.642, 1.976], [3.311, 2.757, 0.382], [0.351, 3.661, 10.755], [2.738, 0.014, 9.734], [5.033, 8.865, 8.816], [2.052, 2.715, 8.374], [8.321, 2.495, 10.175], [0.984, 0.949, 1.317], [4.382, 0.326, 4.18], [8.122, 7.972, 9.903], [6.492, 10.62, 6.324]], "H": [[5.481, 5.843, 3.932], [0.287, 5.12, 4.812], [2.218, 3.68, 3.204], [4.158, 5.365, 6.851], [4.932, 3.183, 2.55], [3.296, 3.437, 6.074], [6.791, 5.842, 6.014], [6.958, 2.504, 2.621], [9.715, 1.599, 6.051], [0.79, 2.974, 4.649], [9.872, 4.651, 2.175], [9.146, 8.068, 1.57], [3.921, 4.043, 3.936], [6.777, 7.232, 2.348], [10.543, 8.611, 2.547], [2.956, 1.912, 3.756], [5.985, 8.693, 0.596], [10.708, 1.115, 1.601], [8.233, 4.169, 1.412], [4.932, 7.977, 8.161], [9.459, 5.867, 5.52], [5.672, 2.494, 5.483], [9.58, 2.398, 1.792]], "N": [[1.403, 0.294, 6.961], [2.716, 5.353, 10.045], [3.428, 8.041, 0.269], [8.762, 10.594, 0.643], [2.128, 9.265, 2.064], [4.387, 1.054, 7.426], [8.099, 10.602, 8.69], [10.126, 9.021, 7.759], [6.709, 9.931, 2.559], [7.09, 2.357, 7.719], [1.454, 5.062, 6.847], [0.331, 5.803, 4.061], [1.416, 3.643, 2.579], [0.97, 6.277, 1.338], [9.376, 0.907, 6.718], [5.529, 1.397, 9.97], [7.416, 8.092, 7.143], [5.887, 8.429, 4.62], [2.034, 8.401, 8.488], [0.428, 10.742, 4.095], [4.804, 3.821, 8.708], [4.319, 10.715, 1.343], [10.621, 0.905, 9.298], [1.026, 8.053, 5.717], [3.769, 9.307, 6.414], [0.101, 9.154, 10.421], [6.004, 3.958, 0.327], [4.007, 5.48, 1.769], [2.967, 6.205, 4.639], [5.368, 6.418, 10.135], [8.95, 9.037, 5.117], [9.983, 3.699, 8.073], [0.943, 2.485, 5.536]], "Si": [[1.661, 10.761, 2.805], [5.015, 10.03, 7.385], [4.169, 9.151, 4.654], [9.324, 3.445, 0.74], [7.743, 0.802, 7.284], [4.566, 3.86, 1.309], [5.973, 4.902, 9.616], [0.995, 5.496, 10.528], [5.268, 1.074, 5.583], [10.577, 0.081, 7.627], [0.972, 10.723, 10.522], [3.813, 9.038, 1.717], [8.07, 0.212, 2.272], [8.325, 8.907, 8.374], [1.506, 7.082, 4.281], [8.824, 6.112, 10.013], [1.079, 7.871, 2.2], [9.629, 9.969, 3.695], [3.996, 1.011, 0.028], [3.295, 8.973, 9.565], [6.186, 7.999, 10.091], [2.918, 6.014, 6.385], [6.646, 2.335, 0.256], [2.465, 8.2, 6.807], [5.471, 2.224, 8.433], [1.419, 0.826, 5.237], [9.209, 8.925, 0.39], [3.22, 3.738, 9.509], [6.023, 8.399, 2.876], [2.626, 0.951, 8.083], [0.422, 8.141, 9.028], [3.836, 6.361, 0.232], [7.207, 8.997, 5.613], [7.696, 6.307, 7.098], [0.315, 2.785, 9.103], [10.656, 5.362, 7.624], [8.274, 3.478, 8.55], [1.921, 3.417, 6.638], [10.088, 8.103, 6.124], [8.843, 0.747, 9.981], [1.574, 2.732, 1.109], [0.456, 5.087, 2.522], [5.484, 0.396, 2.566], [4.101, 5.469, 3.56]]}}, "run_times": ["melt and quenches on learned NEPs in LAMMPS, and an anneal on PET-MAD-S 1.6, 6 runs (114 to 117 atoms): 5,116 to 7,270 s each on 4 vCPUs (AMD EPYC).", "r²SCAN+rVV10 relaxation in VASP, 6 runs (114 to 117 atoms): 743 to 1,574 s each on 16 vCPUs (AMD EPYC).", "r²SCAN response to a field in VASP, 4 runs (114 to 117 atoms): 590 to 1,457 s each on 16 vCPUs (AMD EPYC, Intel Xeon).", "r²SCAN+rVV10 force constants in VASP, 4 runs (114 to 117 atoms): 581 to 961 s each on 16 vCPUs (AMD EPYC, Intel Xeon).", "r²SCAN+rVV10 elastic constants in VASP, 6 runs (114 to 117 atoms): 637 to 1,759 s each on 16 vCPUs (AMD EPYC, Intel Xeon).", "HSE06 levels in VASP, 4 runs (114 to 117 atoms): 97 to 132 s each on 16 vCPUs (AMD EPYC).", "r²SCAN optical spectrum in VASP, 4 runs (114 to 117 atoms): 334 to 435 s each on 16 vCPUs (AMD EPYC)."]}